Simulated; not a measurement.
{"formula": "Hf3TiO8", "space_group": "I-42m", "property": "elastic stiffness", "method": {"name": "r²SCAN, from the stresses under strains of about 1% with the atoms relaxed, at 0 K", "program": "dft", "known_error": "In our tests of r²SCAN on semiconductors and insulators without moments, the bulk modulus was typically 6% from the measured one (167 crystals), and the shear modulus 4%, mostly too high (57)."}, "notes": ["The constants are the independent ones, in Voigt's notation, with x along a and y in the plane of a and b.", "The values leave out spin–orbit coupling.", "The remaining notes are on the crystal's structure and ground state.", "In a wide-gap oxide of Ti, V, Nb, Ta, Mo or W, the gap in r²SCAN is typically 0 to 15% below the measured edge of absorption, by our tests."], "structure": {"cell": {"a": 5.012, "c": 10.408}, "sites": [["Hf", "2a", 0, 0, 0], ["Hf", "4d", 0, 0.5, 0.25], ["Ti", "2b", 0, 0, 0.5], ["O", "8i", 0.208, 0.208, 0.1572], ["O", "8i", 0.2238, 0.2238, 0.4084]], "relaxed_in": "r²SCAN", "starting_structure": "an ordered model of a disordered alloy, made by putting other elements into a structure from the Materials Project or the Crystallography Open Database and relaxing it with the learned potential PET-OMat"}, "values": {"bulk_modulus_GPa": null, "shear_modulus_GPa": null, "young_modulus_GPa": null, "poisson_ratio": null, "elastically_stable": false, "elastic_constants_GPa": {"C11": 412, "C12": 193, "C13": 101, "C33": 328, "C44": 8.5, "C66": -5.4}, "density_g_per_cm3": 9.04}, "ground_state": {"method": "r²SCAN", "program": "dft", "energy_above_hull_meV_per_atom": 35, "magnetic_order": "none"}, "notes_on_the_results": {"notes": ["The crystal is mechanically unstable, and has no moduli: the strain ε₆ lowers its energy."]}, "run_times": {"this_property": ["r²SCAN relaxation in a fixed cell for the elastic constants, 2 runs (12 atoms, 128 k-points, 6 steps): 12 to 13 s each on 16 vCPUs (AMD EPYC).", "r²SCAN relaxation in a fixed cell for the elastic constants, 3 runs (12 atoms, 128 k-points): from 10 s (1 step) to 33 s (6 steps) on 4 vCPUs (AMD EPYC), summing to 75 s.", "Together these used 12 vCPU-minutes."]}}